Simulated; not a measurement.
{"formula": "Na2Fe(SO4)2·2H2O", "space_group": "P2_1/c", "property": "altermagnetism and spin splitting", "method": {"name": "r²SCAN+U (U = 2.5 eV on Fe)", "program": "dft", "known_error": "Its classing of a given order agreed with a second analysis for all 137 antiferromagnets in our tests, so it is as sure as the calculated order and structure."}, "notes": ["In the calculated order, spins are opposed in all of the Fe–Fe pairs at 5.45 Å and in none at 5.72 Å. The real crystal's pattern can be another.", "The remaining notes are on the crystal's structure and ground state.", "In our tests on oxides, the gap in r²SCAN with a U missed measured ones by 0.5 eV on average, and was about as often too wide as too narrow.", "r²SCAN+U can choose the wrong magnetic order, or give one to a crystal that really has none."], "structure": {"cell": {"a": 5.72, "b": 12.916, "c": 5.453, "beta": 105.96}, "sites": [["Na", "4e", 0.4243, 0.1175, 0.7464], ["Fe", "2a", 0, 0, 0], ["H", "4e", 0.0927, 0.2044, -0.0027], ["H", "4e", 0.3172, 0.1533, 0.1885], ["S", "4e", 0.223, 0.6175, 0.0734], ["O", "4e", 0.013, 0.1696, 0.4894], ["O", "4e", 0.1886, 0.1402, 0.0299], ["O", "4e", 0.2318, 0.5397, 0.873], ["O", "4e", 0.2661, 0.5609, 0.3225], ["O", "4e", 0.4245, 0.6914, 0.0909]], "relaxed_in": "r²SCAN+U (U = 2.5 eV on Fe)", "starting_structure": "a calculated one from the Materials Project"}, "values": {"is_altermagnet": false, "largest_spin_moment_within_a_sphere_μB": 3.5, "best_other_order_less_best_altermagnet_meV_per_magnetic_atom": -2.1}, "ground_state": {"method": "r²SCAN+U", "program": "dft", "energy_above_hull_meV_per_atom": 0, "magnetic_order": "antiferromagnetic"}, "notes_on_the_results": {"notes": ["It isn't an altermagnet, since a translation takes one spin's atoms to the other's, which makes the two spins' bands the same at every k-point. Of the orders that were searched, the best altermagnet lies 2.1 meV per Fe higher."]}}